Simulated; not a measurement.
{"formula": "AgCuZrS3", "space_group": "Cmcm", "property": "spin–orbit splittings at the band edges", "method": {"name": "r²SCAN with spin–orbit coupling", "program": "dft", "known_error": "In our tests on 11 semiconductors with no atom heavier than tellurium, r²SCAN's split-off energies were typically 5% under the measured ones (in Carrier and Wei, arXiv:cond-mat/0403409), while its gaps are usually too narrow, and its spin splittings have had only one test against measurement (Sakano et al., arXiv:1205.3005)."}, "notes": ["The bands, and so the gap, were made self-consistent with spin–orbit coupling, with no atom moved.", "The crystal has an inversion, which with time reversal keeps every level twofold, so no band's spins are split.", "Coordinates of k are in the reciprocal axes of the conventional cell.", "The remaining notes are on the crystal's structure and ground state.", "r²SCAN puts Cu's and Ag's filled d levels too high, so such a compound's gap is typically 0.6 to 1.1 eV too narrow, and can close."], "structure": {"cell": {"a": 3.667, "b": 12.4, "c": 9.84}, "sites": [["Ag", "4c", 0, 0.2382, 0.25], ["Cu", "4c", 0, 0.5346, 0.25], ["Zr", "4a", 0, 0, 0], ["S", "4c", 0, 0.9161, 0.25], ["S", "8f", 0, 0.3631, 0.5591]], "relaxed_in": "r²SCAN", "starting_structure": "a calculated one from the Open Quantum Materials Database"}, "values": {"r²SCAN_gap_without_the_coupling_eV": 0.78, "r²SCAN_gap_with_the_coupling_eV": 0.78, "valence_top_at": "near k = (0, 0.67, 0)", "conduction_bottom_at": "Γ", "valence_spin_splitting_meV": 0, "valence_spin_splitting_coefficient_α_eV_Å": 0, "conduction_spin_splitting_meV": 0, "conduction_spin_splitting_coefficient_α_eV_Å": 0}, "ground_state": {"method": "r²SCAN", "program": "dft", "energy_above_hull_meV_per_atom": 31, "magnetic_order": "none"}, "notes_on_the_results": {"notes": ["Without the coupling, neither edge is a threefold level that lies clear of the other bands, so no split-off energy is given."]}, "run_times": {"this_property": ["r²SCAN+SOC single point with band energies (12 atoms, 80 k-points, with a search for the band edges over many further k-points): 13 s on 16 vCPUs (AMD EPYC)."]}}